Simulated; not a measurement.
{"formula": "Hf2Pd3In", "space_group": "Cmmm", "property": "plasma frequency and Fermi velocity", "method": {"name": "r²SCAN", "program": "The DFT code and BoltzTraP2 26.3.1", "known_error": "In our tests on 28 metals, its plasma frequencies missed the measured ones by 13% in the median and were mostly too high, most of all in the magnets Fe and FeSn, at 1.7 and 2.6 times the measured."}, "notes": ["BoltzTraP2 interpolated the bands from 2106 irreducible k-points. The sums over the Fermi surface are at 300 K, without spin–orbit coupling. The plasma frequency is Drude's, unscreened. All electrons are taken to have one mean free path λ, which isn't calculated. Correlations that make electrons heavier are left out."], "values": {"plasma_frequency_eV": 3.88, "rms_fermi_velocity_1e5_m_per_s": 5.0, "resistivity_times_mean_free_path_1e-16_ohm_m2": 17.3, "lowest_plasma_frequency_eV": 2.56, "highest_plasma_frequency_eV": 5.08, "resistivity_times_mean_free_path_along_best_axis_1e-16_ohm_m2": 11.4, "resistivity_times_mean_free_path_along_worst_axis_1e-16_ohm_m2": 34.4}, "structure": {"cell": {"a": 4.593, "b": 14.002, "c": 3.383}, "sites": [["Hf", "4i", 0, 0.3384, 0], ["Pd", "2c", 0.5, 0, 0.5], ["Pd", "4j", 0, 0.1842, 0.5], ["In", "2a", 0, 0, 0]], "relaxed_in": "r²SCAN", "starting_structure": "a calculated one from the Alexandria database"}, "ground_state": {"method": "r²SCAN", "program": "dft", "energy_above_hull_meV_per_atom": 99, "magnetic_order": "none"}, "notes_on_the_results": {"notes": ["The plasma frequency is 5.08 eV along c, 3.58 along a and 2.56 along b, with a root mean square of 3.88. On their own k-mesh, these sums have 0.42 states per eV and atom at the Fermi level.", "The resistivity times λ is 11.4 × 10⁻¹⁶ Ω m² along c, 17.8 along a and 34.4 along b, with a harmonic mean of 17.3."]}, "run_times": {"this_property": ["r²SCAN single point with band energies (6 atoms, 384 k-points, bands at 126 k-points): 31 s on 4 vCPUs (Intel Xeon).", "r²SCAN single point with band energies, 7 runs (6 atoms, 384 k-points): from 15 s (bands at 808 k-points) to 24 s (bands at 1,053 k-points) on 16 vCPUs (Intel Xeon), summing to 2.3 min.", "BoltzTraP2, band interpolation and Boltzmann transport, 4 runs (6 atoms, 5 bands): from 3 s (126 irreducible k-points) to 21 s (2,106 irreducible k-points) on 4 vCPUs (AMD EPYC), summing to 33 s.", "Together these used 42 vCPU-minutes."]}}